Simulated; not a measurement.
{"formula": "AgZn6Ga12", "space_group": "R-3", "property": "optical response and colour of a metal", "method": {"name": "r²SCAN", "program": "dft", "known_error": "In our tests on 21 metals, its reflectance near 633 nm missed the measured one by 4 percentage points in the median, but by 19 to 28 in copper, TiN and AuAl₂, and in an earlier test by 38 in VN."}, "notes": ["The spectrum is that of independent particles, without local fields or spin–orbit coupling. The free electrons' damping isn't calculated, but taken as 0.1 eV. The transitions between bands are smeared by 0.1 eV, and their lifetimes, which would smooth peaks and dips, are left out.", "A reflectance is a flat surface's at normal incidence, and the colour is that of its mirror reflection in daylight. They and ε are means over polarisations. The film is free-standing and has that mean ε, and the sunlight is AM1.5G. The sphere is far smaller than the wavelength, and a value for a range is a mean over photon energy.", "The lowest plasmon is taken as the first energy at which ε₁ rises through zero with an ε₂ under 2, or under 5 if that zero is sharp. The strongest peak of energy loss can lie far higher. Over 8 eV ε₁ often grazes zero, so the plasmon can be many eV wide, and another zero could have counted. Its energy hasn't been tested against measurement."], "structure": {"cell": {"a": 10.783, "c": 9.988}, "sites": [["Ag", "3a", 0, 0, 0], ["Zn", "18f", 0.0317, 0.1553, 0.6916], ["Ga", "18f", 0.0578, 0.2663, 0.4341], ["Ga", "18f", 0.071, 0.4684, 0.5986]], "relaxed_in": "r²SCAN", "starting_structure": "a calculated one from the Alexandria database"}, "values": {"unscreened_plasma_energy_of_free_electrons_eV": 5.57, "least_unscreened_plasma_energy_over_polarisations_eV": 5.45, "polarisation_of_plasmon_and_onset": "none, as they are those of the mean ε", "lowest_plasmon_eV": 13.43, "interband_onset_eV": null, "reflectance_percent": {"450 nm": 81, "550 nm": 81, "633 nm": 82, "650 nm": 82}, "permittivity_at_633_nm": {"ε1": -36, "ε2": 32}, "interband_ε2": {"0.5 eV": 180, "0.75 eV": 135, "1 eV": 96, "1.25 eV": 74, "1.5 eV": 55, "2 eV": 30, "3 eV": 12, "5 eV": 2.8}, "plasmonic_quality_−ε1/ε2_at_633_nm": 1.1, "colour_CIELAB": {"L*": 92, "a*": 0, "b*": 1, "C*": 1}, "sunlight_absorbed_by_an_opaque_piece_percent": 18, "daylight_through_a_10_nm_film_percent": 11, "width_of_hyperbolic_range_eV": 0.0, "absorption_of_a_small_sphere_in_water_um2_per_um3": {"400 to 700 nm": 6.1, "700 to 1350 nm": 1.6}, "mean_interband_ε2_from_800_to_2500_nm": 102}, "ground_state": {"method": "r²SCAN", "program": "dft", "energy_above_hull_meV_per_atom": 76, "magnetic_order": "none"}, "notes_on_the_results": {"notes": ["The free electrons' plasma energy is 5.57 eV (5.4 across c and 5.8 along c). With the transitions between bands, the lowest plasmon lies at 13.43 eV, where the mean ε₁ rises through zero and ε₂, with the free electrons' part, is 0.38.", "The mean ε₂ of the transitions between bands is already over 1 at 0.3 eV, the lowest energy that is looked at, so no onset is given. A clear window, in which it stays under 1 just above the plasmon, is looked for only where the plasmon lies under 5 eV.", "At 633 nm, depending on the polarisation, it reflects 81% across c and 83% along c, a contrast of 2 points.", "The absorption of a small sphere of it in water has no strong, clear peak between 0.5 and 5 eV, but rises to 69 μm² per μm³ by 5 eV. The sphere's plasmon needs ε₁ near −3.5 and a small ε₂."]}, "run_times": {"this_property": ["r²SCAN single point with independent-particle optics (19 atoms, 176 k-points, 225 bands, k·p interpolation between the k-points): 84 s on 16 vCPUs (Intel Xeon)."]}}